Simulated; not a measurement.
{"what": "The passage of one Ga atom through monolayer h-BN with a single N vacancy.", "series": ["Metals through monolayer h-BN with a single N vacancy (the metal changes)", "Ga through openings in monolayer h-BN (the opening changes)"], "method": "Plane-wave PAW DFT in our DFT code, with a smooth cutoff about 510 eV, Gaussian smearing of 0.01 eV, a dipole correction and a search for lower electronic states at each minimum and top. Structures, and every value that names no other method, are from r²SCAN+rVV10 on Γ alone, at its own lattice constant. The values of HSE06+rVV10, rev-vdW-DF2, RPBE are single points at those structures, and not their own minima or saddles. HSE06's rVV10 has our DFT code's own fitted damping. RPBE has no dispersion. The periodic cell is neutral, with one guest, and the sheet free-standing, with no substrate, metal film or field. Energies are static, with no zero-point or thermal terms, and with collinear spin and no spin–orbit coupling.", "search": "The learned potential PET-MAD-S 1.6 proposed the structures: it dropped the atom on up to ten spots of each face (or of one, where they're alike) and put it at 16 random places in the sheet, all within 2.3 Å of the defect's middle, and relaxed 12 ways through, of which 3 had their minima relaxed in DFT. The minima and tops given here were then relaxed in r²SCAN+rVV10, with every atom free and the cell fixed, the tops by a climbing elastic band. The atom was also dropped into the widest channel in r²SCAN+rVV10 itself. The path is the lowest over all those hops, which may be joined through copies by symmetry. Hops that looked far lower than the highest weren't climbed. No path was tried on which the atom stays behind in place of one of the sheet's, so a lower route may exist.", "lab_check": "The barriers are unchecked, as we found no measured one for a metal's passage through a known opening. Against related measurements, mostly on supported sheets or bulk crystals, r²SCAN+rVV10 missed two of our marks. Taking a top under the free atom's energy plus 0.3 eV as passable, it gave 4 of 5 reported outcomes (3 of them inferred with DFT's help), but not the only one that was blocked, Au at bilayer silica. For K on graphene it gave a binding 46% (0.46 eV) stronger, and a height just over 7% lower, than those on graphite, against marks of 25% and 7%. It met our marks on 6 bond lengths in graphene's holes (1.2% off on average; 4 are EXAFS fits of N-doped carbon powders) and on adatoms' sites and magnetism (5 of 6 right, but not Co's site).", "known_errors": "The search can miss a lower path or minimum. A second one, with other random starts and twice the effort, moved 5 of 58 random cases' barriers by over 0.1 eV: one down by 0.4 eV (53%), and four up by 8 to 14%. Another learned potential led DFT to a barrier over 0.1 eV lower in 2 of 27 (by 4 to 5%), and to such a deeper minimum in 1 of 28 (by 7% of its binding). Cells about twice as large moved 10 barriers by 0.05 eV on average (1.5% of their mean, but 45% of the smallest), and their binding energies by up to 7%, though the cases that depend most on the k-mesh weren't among them. In 4 cases VASP, on the same structures, differed by up to 0.02 eV in the barrier (at most 8%) and up to 0.13 eV in the binding energy (29% of that one).", "definitions": "A minimum counts if the guest has pulled none of the sheet's atoms from its place and lies within 3.1 Å of the defect's axis, or else only where no other was found. A landing is the lowest such one that an atom dropped from that side relaxed into, which can lie within the sheet, or at which the proposed paths stopped at over 0.5 Å from the middle on that side, if the way from there has the same top. A barrier is the path's top over that landing, so it leaves out the energy to get away again afterwards. The binding energy is the free atom's and the empty sheet's, less that of the deepest minimum that counts, which needn't lie on the path. A height is over the sheet's middle plane, as that lies about the atom. The solid metal is α-Ga.", "empty_sheet": {"cell": "B36N35", "unstrained_lattice_constant_A": 2.499, "faces_are_alike": false, "widest_straight_channel_radius_to_the_nuclei_A": 1.39, "buckling_A": 0.49, "cell_moment_muB": {"r²SCAN+rVV10": 1.0, "HSE06+rVV10": 1.0, "rev-vdW-DF2": 1.0, "RPBE": 1.0}, "highest_filled_and_lowest_empty_level_from_the_upper_vacuum_eV": {"r²SCAN+rVV10": [-3.67, -2.22], "HSE06+rVV10": [-3.92, -2.13]}, "about": "This is the lowest form that was found from starts near the plain cut. One whose atoms have hopped to other sites could be lower.", "largest_move_as_the_opening_relaxed_A": 0.35}, "free_atom_moment_muB": {"r²SCAN+rVV10": 1.0, "HSE06+rVV10": 1.0, "rev-vdW-DF2": 1.0, "RPBE": 1.0}, "energies": {"barrier_from_above_eV": {"r²SCAN+rVV10": 3.39, "HSE06+rVV10": 3.56, "rev-vdW-DF2": 3.5, "RPBE": 3.49}, "barrier_from_below_eV": {"r²SCAN+rVV10": 3.39, "HSE06+rVV10": 3.56, "rev-vdW-DF2": 3.51, "RPBE": 3.5}, "binding_energy_eV": {"r²SCAN+rVV10": 2.09, "HSE06+rVV10": 2.12, "rev-vdW-DF2": 1.97, "RPBE": 1.51}, "top_over_the_free_atom_eV": {"r²SCAN+rVV10": 1.3, "HSE06+rVV10": 1.44, "rev-vdW-DF2": 1.53, "RPBE": 1.99}, "deepest_minimum_over_the_solid_metal_eV": {"r²SCAN+rVV10": 0.94}, "top_over_the_solid_metal_eV": {"r²SCAN+rVV10": 4.33}, "deepest_minimum_over_an_adatom_on_the_perfect_sheet_eV": {"r²SCAN+rVV10": -1.77, "HSE06+rVV10": -1.81, "rev-vdW-DF2": -1.66, "RPBE": -1.58}, "top_over_an_adatom_on_the_perfect_sheet_eV": {"r²SCAN+rVV10": 1.63, "HSE06+rVV10": 1.74, "rev-vdW-DF2": 1.84, "RPBE": 1.92}}, "agreement": {"barrier_from_above": "The 4 functionals span 0.17 eV (5% of r²SCAN+rVV10's value), and agree on the sign.", "binding_energy": "The 4 functionals span 0.61 eV (29% of r²SCAN+rVV10's value), and agree on the sign.", "top_over_the_free_atom": "The 4 functionals span 0.69 eV (53% of r²SCAN+rVV10's value), and agree on the sign."}, "rates": {"about": "log₁₀ of the passages a second of an atom at the upper landing, by Arrhenius's law with an assumed, and not calculated, attempt frequency of 10¹³ per second. It leaves out getting away on the far side, and the atom's leaving by easier ways.", "at_100_C": {"r²SCAN+rVV10": -32.8, "HSE06+rVV10": -35.1, "rev-vdW-DF2": -34.3, "RPBE": -34.1, "spread_in_decades": 2.3}, "at_400_C": {"r²SCAN+rVV10": -12.4, "HSE06+rVV10": -13.7, "rev-vdW-DF2": -13.2, "RPBE": -13.1, "spread_in_decades": 1.3}}, "landing_from_above": {"height_A": 1.87, "nearest_neighbours_A": {"B": [2.11, 2.33, 2.33]}, "guest_hirshfeld_moment_muB": 0.0, "guest_bader_charge_e": 0.27, "largest_move_of_a_sheet_atom_A": 0.76, "cell_moment_muB": {"r²SCAN+rVV10": 0.0, "HSE06+rVV10": 0.0, "rev-vdW-DF2": 0.0, "RPBE": 0.0}, "highest_filled_and_lowest_empty_level_from_the_upper_vacuum_eV": {"r²SCAN+rVV10": [-4.32, -2.56], "HSE06+rVV10": [-4.69, -2.36]}}, "landing_from_below": {"height_A": -1.87, "nearest_neighbours_A": {"B": [2.11, 2.33, 2.34]}, "guest_hirshfeld_moment_muB": 0.0, "guest_bader_charge_e": 0.27, "largest_move_of_a_sheet_atom_A": 0.51, "cell_moment_muB": {"r²SCAN+rVV10": 0.0, "HSE06+rVV10": 0.0, "rev-vdW-DF2": 0.0, "RPBE": 0.0}, "highest_filled_and_lowest_empty_level_from_the_upper_vacuum_eV": {"r²SCAN+rVV10": [-4.16, -2.41], "HSE06+rVV10": [-4.55, -2.23]}}, "top_of_the_path": {"height_A": 0.26, "nearest_neighbours_A": {"B": [1.93, 2.03, 2.06], "N": [1.93]}, "guest_hirshfeld_moment_muB": 0.07, "guest_bader_charge_e": 0.83, "sheet_bonds_opened": ["B–N from 1.44 to 2.75 Å"], "largest_move_of_a_sheet_atom_A": 1.35, "cell_moment_muB": {"r²SCAN+rVV10": 0.0, "HSE06+rVV10": 0.0, "rev-vdW-DF2": 0.0, "RPBE": 0.0}, "highest_filled_and_lowest_empty_level_from_the_upper_vacuum_eV": {"r²SCAN+rVV10": [-4.03, -2.66], "HSE06+rVV10": [-4.48, -2.46]}, "energy_of_bending_the_sheet_alone_eV": 6.79}, "path": {"about": "From above to below, in r²SCAN+rVV10. Energies count from the landing from above, and the images' include the smearing's entropy.", "steps": [{"minimum_eV": 0.0, "height_A": 1.87, "nearest_neighbours_A": {"B": [2.11, 2.33, 2.33]}}, {"hop": "climbed", "top_eV": 3.39, "images_height_A": [1.87, 1.86, 1.36, 0.26, -0.76, -0.99, -0.94], "images_eV": [0.0, 0.11, 2.41, 3.39, 3.0, 2.81, 2.81], "images_cell_moment_muB": [0, 0, 0, 0, 0, 0, 0]}, {"minimum_eV": 2.81, "height_A": -0.94, "nearest_neighbours_A": {"B": [1.9, 1.93, 2.19], "N": [2.12]}}, {"hop": "climbed", "top_eV": 2.82, "images_height_A": [-0.94, -1.06, -1.85, -1.84, -1.87], "images_eV": [2.81, 2.82, 0.11, 0.07, 0.0], "images_cell_moment_muB": [0, 0, 0, 0, 0]}, {"minimum_eV": 0.0, "height_A": -1.87, "nearest_neighbours_A": {"B": [2.11, 2.33, 2.34]}}], "crosses_this_far_from_the_axis_A": 0.6, "higher_paths_tops_eV": [3.46, 3.61]}, "structures": {"about": "Cartesian positions in Å, from r²SCAN+rVV10, of the guest and of 24 of the sheet's atoms about its way.", "cell": [[14.996, 0.0, 0.0], [-7.498, 12.987, 0.0], [0.0, 0.0, 14.0]], "empty": ["B -1.09 0.70 0.12", "B -2.47 2.87 -0.01", "N -1.21 2.15 -0.03", "B 1.24 -3.60 -0.13", "B 0.00 -1.43 -0.35", "N 1.23 -2.14 -0.17", "B 1.09 0.70 0.12", "N 2.39 0.00 0.14", "B 0.00 2.91 -0.05", "N 1.21 2.15 -0.03", "N 0.00 4.34 -0.08", "B 2.47 -1.44 0.01", "N 3.73 -2.16 0.04", "B 3.68 0.71 0.12", "B 2.47 2.87 -0.01", "N 3.72 2.15 0.07", "N -3.73 -2.16 0.03", "B -3.68 0.71 0.12", "N -2.39 0.00 0.14", "N -3.72 2.15 0.07", "B -1.24 -3.60 -0.13", "N 0.00 -4.33 -0.15", "B -2.47 -1.44 0.00", "N -1.23 -2.14 -0.17"], "landing_from_above": ["Ga 0.01 0.00 2.09", "B -1.44 0.83 0.79", "B -2.54 2.91 0.07", "N -1.33 2.20 0.34", "B 1.27 -3.60 -0.11", "B 0.17 -1.35 0.19", "N 1.30 -2.16 -0.15", "B 1.26 0.53 0.19", "N 2.52 -0.04 -0.15", "B -0.05 2.84 0.27", "N 1.19 2.03 0.27", "N -0.01 4.29 0.12", "B 2.56 -1.48 -0.22", "N 3.79 -2.19 -0.28", "B 3.76 0.70 -0.12", "B 2.45 2.81 0.16", "N 3.73 2.13 0.03", "N -3.72 -2.14 0.11", "B -3.79 0.75 0.07", "N -2.57 0.05 0.34", "N -3.79 2.19 0.01", "B -1.21 -3.53 0.16", "N 0.01 -4.29 0.03", "B -2.48 -1.38 0.26", "N -1.17 -2.04 0.27"], "landing_from_below": ["Ga -0.01 0.04 -2.07", "B -1.09 0.82 -0.17", "B -2.48 2.90 0.16", "N -1.22 2.20 0.19", "B 1.25 -3.66 -0.11", "B 0.00 -1.65 -0.81", "N 1.24 -2.25 -0.37", "B 1.09 0.82 -0.16", "N 2.35 0.01 -0.26", "B 0.00 2.95 0.26", "N 1.22 2.20 0.19", "N 0.00 4.38 0.32", "B 2.43 -1.46 -0.27", "N 3.71 -2.15 -0.13", "B 3.66 0.72 -0.15", "B 2.48 2.90 0.14", "N 3.71 2.16 -0.01", "N -3.71 -2.15 -0.13", "B -3.66 0.72 -0.14", "N -2.35 0.01 -0.25", "N -3.71 2.16 0.00", "B -1.25 -3.66 -0.11", "N 0.00 -4.38 -0.06", "B -2.43 -1.46 -0.27", "N -1.24 -2.25 -0.37"], "top_of_the_path": ["Ga -0.21 -0.55 0.09", "B -1.47 0.77 0.73", "B -2.56 2.92 0.47", "N -1.32 2.18 0.52", "B 1.29 -3.64 -0.60", "B 0.39 -1.50 -1.64", "N 1.44 -2.27 -1.14", "B 1.39 0.63 -0.32", "N 2.61 -0.04 -0.65", "B -0.03 2.80 0.19", "N 1.24 2.07 -0.12", "N -0.01 4.26 0.13", "B 2.64 -1.49 -0.80", "N 3.84 -2.20 -0.55", "B 3.82 0.72 -0.45", "B 2.49 2.85 -0.18", "N 3.76 2.16 -0.29", "N -3.81 -2.17 0.52", "B -3.88 0.76 0.67", "N -2.67 0.03 0.88", "N -3.82 2.20 0.55", "B -1.24 -3.50 0.10", "N 0.01 -4.24 -0.27", "B -2.57 -1.44 0.65", "N -1.30 -2.10 0.45"]}, "run_times": ["relaxation with r²SCAN+rVV10 in our DFT code (2 atoms): 4 s on 8 vCPUs (AMD EPYC).", "starting structures, relaxed by the learned potential PET-MAD-S 1.6 (71 atoms): 65 s on 4 vCPUs (AMD EPYC).", "r²SCAN+rVV10 relaxations in our DFT code, with searches for lower electronic states, 25 runs (71 to 72 atoms): 55 to 229 s each on 16 vCPUs (AMD EPYC, Intel Xeon).", "a search for resting places and paths, by the learned potential PET-MAD-S 1.6 (72 atoms): 431 s on 8 vCPUs (Intel Xeon).", "r²SCAN+rVV10 climbing elastic band in our DFT code, with a search for lower electronic states at its top, 4 runs (72 atoms): 259 to 1,524 s each on 16 vCPUs (AMD EPYC).", "single points in our DFT code, with searches for lower electronic states, by r²SCAN+rVV10, rev-vdW-DF2, RPBE, 5 runs (1 to 72 atoms): 71 to 297 s each on 16 vCPUs (AMD EPYC).", "HSE06+rVV10 single point in our DFT code, started from r²SCAN+rVV10's, with searches for lower electronic states, 5 runs (1 to 72 atoms): 18 to 30 s each on one H200.", "single points in our DFT code, with searches for lower electronic states, by r²SCAN+rVV10 (71 atoms): 59 s on 16 vCPUs (AMD EPYC).", "r²SCAN+rVV10 relaxation of the solid metal in our DFT code (4 atoms): 29 s on 8 vCPUs (Intel Xeon)."]}